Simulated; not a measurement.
{"formula": "Zr5Si2Se2", "space_group": "Cmce", "property": "optical response and colour of a metal", "method": {"name": "r²SCAN", "program": "dft", "known_error": "In our tests on 21 metals, its reflectance near 633 nm missed the measured one by 4 percentage points in the median, but by 19 to 28 in copper, TiN and AuAl₂, and in an earlier test by 38 in VN."}, "notes": ["The spectrum is that of independent particles, without local fields or spin–orbit coupling. The free electrons' damping isn't calculated, but taken as 0.1 eV. The transitions between bands are smeared by 0.1 eV, and their lifetimes, which would smooth peaks and dips, are left out.", "A reflectance is a flat surface's at normal incidence, and the colour is that of its mirror reflection in daylight. They and ε are means over polarisations. The film is free-standing and has that mean ε, and the sunlight is AM1.5G. The sphere is far smaller than the wavelength, and a value for a range is a mean over photon energy.", "The lowest plasmon is taken as the first energy at which ε₁ rises through zero with an ε₂ under 2, or under 5 if that zero is sharp. The strongest peak of energy loss can lie far higher. Over 8 eV ε₁ often grazes zero, so the plasmon can be many eV wide, and another zero could have counted. Its energy hasn't been tested against measurement."], "values": {"unscreened_plasma_energy_of_free_electrons_eV": 1.6, "least_unscreened_plasma_energy_over_polarisations_eV": 1.43, "polarisation_of_plasmon_and_onset": "along c", "lowest_plasmon_eV": 18.62, "interband_onset_eV": null, "reflectance_percent": {"450 nm": 43, "550 nm": 50, "633 nm": 51, "650 nm": 52}, "permittivity_at_633_nm": {"ε1": -0.19, "ε2": 17}, "interband_ε2": {"0.5 eV": 95, "0.75 eV": 49, "1 eV": 35, "1.25 eV": 32, "1.5 eV": 26, "2 eV": 17, "3 eV": 12, "5 eV": 8.3}, "plasmonic_quality_−ε1/ε2_at_633_nm": 0.01, "colour_CIELAB": {"L*": 76, "a*": 0, "b*": 7, "C*": 7}, "sunlight_absorbed_by_an_opaque_piece_percent": 45, "daylight_through_a_10_nm_film_percent": 29, "width_of_hyperbolic_range_eV": 0.0, "absorption_of_a_small_sphere_in_water_um2_per_um3": {"400 to 700 nm": 17, "700 to 1350 nm": 5.3}, "mean_interband_ε2_from_800_to_2500_nm": 43}, "structure": {"cell": {"a": 13.952, "b": 7.049, "c": 7}, "sites": [["Zr", "4a", 0, 0, 0], ["Zr", "16g", 0.129, 0.1689, 0.331], ["Si", "8f", 0, 0.1244, 0.6243], ["Se", "8d", 0.2036, 0, 0]], "relaxed_in": "r²SCAN", "starting_structure": "a calculated one from the Alexandria database"}, "ground_state": {"method": "r²SCAN", "program": "dft", "energy_above_hull_meV_per_atom": 50, "magnetic_order": "none"}, "notes_on_the_results": {"notes": ["The free electrons' plasma energy is 1.60 eV (1.4 along a, 1.5 along b and 1.8 along c). The plasmon is given for light polarised along c, where the crystal conducts best. That polarisation's ε₁ first rises through zero at 2.51 eV, but with an ε₂ of 12 that is too damped to count as a plasmon. The lowest zero that is sharp, or has little loss, is the plasmon at 18.62 eV.", "For light polarised along c, the ε₂ of the transitions between bands is already over 1 at 0.3 eV, the lowest energy that is looked at, so no onset is given. A clear window, in which it stays under 1 just above the plasmon, is looked for only where the plasmon lies under 5 eV.", "At 633 nm, by axis, ε is 2.8 + 14i along a, −2.0 + 20i along b and −1.4 + 17i along c. Depending on the polarisation, it reflects 45% along a, 56% along b and 52% along c, a contrast of 11 points.", "The absorption of a small sphere of it in water has no strong, clear peak between 0.5 and 5 eV, but rises to 42 μm² per μm³ by 5 eV. The sphere's plasmon needs ε₁ near −3.5 and a small ε₂.", "From 0.52 eV to 2.56 eV, ε₁ is negative for one polarisation and positive for another, and that is the widest of several such stretches. But to count as hyperbolic it has to be larger in size than ε₂ in both, and no such range is 0.05 eV wide. Within that stretch it comes nearest at 2.28 eV, where ε is 3.6 + 14i along a, −3.8 + 15i along b and −2.1 + 15i along c."]}, "run_times": {"this_property": ["r²SCAN single point with independent-particle optics (18 atoms, 200 k-points, 100-point k-mesh for the optics, 252 bands, k·p interpolation between the k-points): 60 s on 16 vCPUs (AMD EPYC)."]}}